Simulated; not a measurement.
{"formula": "BaPu(BO3)2", "space_group": "R-3", "property": "band gap", "method": {"name": "HSE06, without phonons or spin–orbit coupling", "program": "dft", "known_error": "We have no test on such magnets, and in our tests on four magnetic dioxides of actinides HSE06 missed the measured gap by 0.3 eV on average."}, "notes": ["Spin–orbit coupling, which is left out, splits a partly filled f shell, and may change this gap markedly.", "The remaining notes are on the crystal's structure and ground state.", "A partly filled 5f shell has several states in r²SCAN, and a calculation can end in one that is up to 0.1 eV per atom above the lowest, with another gap and another ranking of the magnetic orders.", "r²SCAN puts the filled 5f levels of plutonium too high and the empty ones too low, so the real gap may be much wider than r²SCAN's, as it was by 1.5 to 2 eV in our tests of three dioxides.", "r²SCAN can choose the wrong magnetic order, or give one to a crystal that really has none."], "caution": "The crystal's structure or ground state is in some doubt; see the notes after the results.", "structure": {"cell": {"a": 5.261, "c": 17.935}, "sites": [["Ba", "3a", 0, 0, 0], ["Pu", "3b", 0, 0, 0.5], ["B", "6c", 0, 0, 0.2409], ["O", "18f", 0.0456, 0.4434, 0.9089]], "relaxed_in": "r²SCAN", "starting_structure": "a calculated one from the Alexandria database"}, "values": {"band_gap_eV": 2.9, "gap_type": "direct", "valence_top_at": "Γ", "conduction_bottom_at": "Γ", "least_direct_gap_eV": 2.9, "band_gap_with_spin_orbit_eV": null}, "ground_state": {"method": "r²SCAN", "program": "dft", "energy_above_hull_meV_per_atom": 57, "band_gap_eV": 1.24, "band_gap_with_spin_orbit_eV": 1.27, "magnetic_order": "ferromagnetic", "kind_of_order_is_decided_in_this_method": false}, "notes_on_the_results": {"notes": ["Both edges belong to the majority spin.", "HSE06 with spin–orbit coupling isn't set up here for magnets. The change that the coupling makes in r²SCAN would leave a gap of 2.93 eV, but what it does to this partly filled shell there needn't hold in HSE06.", "The remaining notes are on the crystal's structure and ground state.", "The ground state's moments on plutonium are the spins alone, without the orbital moments that spin–orbit coupling brings. The real moments on plutonium, and their order, may be quite different, or they may vanish.", "The magnetic order is undecided, since the lowest states are too close to rank with confidence."]}, "run_times": {"this_property": ["HSE06 single point with band energies, 2 runs (10 atoms, 4×4×4 k-mesh, bands at 2 k-points, spin-polarised): 80 s to 2.0 min each on 16 vCPUs (Intel Xeon).", "PBEsol+U single point, 2 runs (10 atoms, 25 k-points, spin-polarised): 6 to 7 s each on 4 vCPUs (Intel Xeon).", "PBEsol+U search for the lowest filling of the orbitals (10 atoms, 25 k-points, spin-polarised, light settings): 53 s on 4 vCPUs (Intel Xeon).", "Together these used 57 vCPU-minutes."]}}